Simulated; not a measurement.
{"material": "amorphous Ba₀.₉Ta₀.₁O₁.₁₅ on monolayer MoTe₂", "family": "amorphous insulators on monolayer channels", "design": {"channel": "MoTe2", "host": "Ba", "guest": "Ta", "share": 0.1, "nitrogen": 0}, "what": "one cell of amorphous Ba₀.₉Ta₀.₁O₁.₁₅", "formula": "Ba38Ta4O48", "method": "Quenched from the melt with the learned potential PET-MAD, which also gave the vibrations, and relaxed with its cell in r²SCAN (our DFT code). The gap with vibrations is from one snapshot, so its difference from the gap at rest is noisy. A gap is at Γ. It passes over one filled level for every 20 anions, and up to as many empty ones that are spread over fewer than ten atoms. Our DFT code is version 0.2.0, and VASP is version 6.6.1, in our patched build r10. PET-MAD gives forces in two ways, as the gradient of its energy and by a quicker direct prediction, which needn't agree with it. This cell was quenched with the gradient, and the glasses in the method's own check against measurements with the direct forces. The optical permittivity is from r²SCAN in VASP.", "check_against_measurements": {"summary": "This method failed its check, against 20 barriers for holes by photoemission on MoS₂ and WS₂ of one or more layers. A change of insulator was 1.31 eV off (root mean square), where 0.5 was allowed and predicting no change gives 1.28. The values were 1.0 eV off, and the worst, one each of TiO₂ and ZnO, 2.5 eV. Three changes of channel on silica were 0.95 eV off, against 0.57. Six conduction edges by internal photoemission were from 0.4 eV too low to 1.4 eV too high. These figures are from before hydrogen was tethered to the anions in the melt. The channel's gap, which the barrier for electrons subtracts, is unchecked, as are the density, the permittivity and the bonds.", "properties": {}}, "caveats": ["By our own rule, a cell is partly crystallised if its cations' strongest Bragg peak is over half a perfect crystal's. Glassy ones have 0.15 to 0.4 of it, and some lie between.", "The hybrid's gaps of these glasses can miss those of real films by about 2 eV either way. Silica's is 9.9 eV against a measured 8.9 (Afanas'ev and Stesmans, 2000)."], "quench_ps": 13.8, "partly_crystallised": false, "density_g_cm3": 5.634, "optical_permittivity_zz": 3.681, "gap_ev": {"r2scan": 2.638, "hse06": 3.533, "dielectric_dependent_pbe0": 4.432, "dielectric_dependent_pbe0_with_vibrations": 4.071}, "cations": {"Ba": {"anions_around": 5.237, "median_bond_angstrom": 2.7}, "Ta": {"anions_around": 4.25, "median_bond_angstrom": 1.87}}, "largest_force_left_ev_angstrom": 0.044, "structure_from_learned_potential": {"lattice_angstrom": [[12.72, 0.0, 0.0], [0.0, 12.72, 0.0], [0.0, 0.0, 12.72]], "sites_fractional": [["Ba", 0.6952, 0.8814, 0.8443], ["Ba", 0.8781, 0.7409, 0.1627], ["Ba", 0.0877, 0.9595, 0.0105], ["Ba", 0.2114, 0.2788, 0.0159], ["Ta", 0.0687, 0.6689, 0.4732], ["Ba", 0.7866, 0.7686, 0.4544], ["Ba", 0.3647, 0.7103, 0.4615], ["Ba", 0.6633, 0.6344, 0.9849], ["O", 0.8773, 0.1047, 0.4248], ["Ba", 0.3903, 0.0582, 0.0537], ["O", 0.1566, 0.7446, 0.5629], ["O", 0.2522, 0.2903, 0.6198], ["Ba", 0.5152, 0.9338, 0.538], ["Ba", 0.2527, 0.6918, 0.7386], ["O", 0.0564, 0.5132, 0.4849], ["O", 0.1902, 0.3283, 0.3202], ["O", 0.5645, 0.973, 0.7257], ["Ba", 0.8522, 0.1122, 0.6528], ["O", 0.409, 0.2568, 0.4536], ["Ba", 0.285, 0.1502, 0.2936], ["Ba", 0.3693, 0.9359, 0.7951], ["O", 0.3958, 0.6188, 0.8934], ["Ba", 0.0667, 0.2354, 0.4664], ["O", 0.3391, 0.1314, 0.8856], ["O", 0.6861, 0.1874, 0.2981], ["Ba", 0.9304, 0.3627, 0.9244], ["Ba", 0.8444, 0.4925, 0.4839], ["O", 0.749, 0.2781, 0.5088], ["Ba", 0.807, 0.4492, 0.1699], ["Ba", 0.0681, 0.4161, 0.684], ["O", 0.8152, 0.2735, 0.0621], ["Ba", 0.5542, 0.1419, 0.8193], ["O", 0.6761, 0.6873, 0.7944], ["Ba", 0.9935, 0.2006, 0.153], ["O", 0.9133, 0.015, 0.1237], ["O", 0.3412, 0.8284, 0.9978], ["Ba", 0.0182, 0.8451, 0.7148], ["Ba", 0.2785, 0.455, 0.4693], ["O", 0.0139, 0.2218, 0.6557], ["Ba", 0.3571, 0.4258, 0.7931], ["O", 0.3871, 0.8124, 0.6359], ["O", 0.0514, 0.3963, 0.0907], ["O", 0.3375, 0.5436, 0.6427], ["O", 0.3997, 0.2538, 0.1321], ["O", 0.2671, 0.6189, 0.0941], ["O", 0.6558, 0.5032, 0.5488], ["O", 0.7949, 0.6001, 0.3199], ["O", 0.8758, 0.4484, 0.7283], ["O", 0.1278, 0.0716, 0.4025], ["O", 0.1764, 0.3974, 0.8502], ["Ba", 0.6142, 0.2486, 0.1144], ["Ba", 0.5948, 0.6428, 0.2967], ["O", 0.1893, 0.081, 0.127], ["Ba", 0.404, 0.4516, 0.1842], ["O", 0.0183, 0.7635, 0.3703], ["O", 0.0643, 0.7834, 0.107], ["O", 0.49, 0.6653, 0.1062], ["Ba", 0.9795, 0.9612, 0.3088], ["Ta", 0.7978, 0.2188, 0.3854], ["O", 0.6051, 0.4417, 0.2045], ["O", 0.1729, 0.948, 0.756], ["Ba", 0.5698, 0.3836, 0.4144], ["O", 0.5828, 0.7544, 0.4748], ["Ta", 0.3788, 0.2232, 0.5915], ["O", 0.7252, 0.8065, 0.0424], ["O", 0.4365, 0.5249, 0.3656], ["O", 0.3651, 0.0792, 0.6094], ["O", 0.329, 0.8838, 0.3809], ["O", 0.0604, 0.6807, 0.8168], ["O", 0.8918, 0.32, 0.3308], ["Ba", 0.2083, 0.7796, 0.2375], ["Ba", 0.8387, 0.1015, 0.9404], ["O", 0.7965, 0.8685, 0.2997], ["Ta", 0.3741, 0.6873, 0.0208], ["O", 0.7452, 0.2015, 0.7898], ["Ba", 0.2193, 0.9478, 0.5274], ["Ba", 0.8681, 0.6306, 0.7712], ["Ba", 0.075, 0.6053, 0.9941], ["Ba", 0.7006, 0.3687, 0.6967], ["Ba", 0.5501, 0.6454, 0.6453], ["O", 0.1869, 0.6298, 0.3731], ["O", 0.8577, 0.564, 0.0063], ["O", 0.9406, 0.6778, 0.5609], ["O", 0.8696, 0.957, 0.7816], ["Ba", 0.0838, 0.472, 0.266], ["O", 0.5982, 0.074, 0.0074], ["O", 0.48, 0.2858, 0.6776], ["Ba", 0.7113, 0.9693, 0.1572], ["Ba", 0.1534, 0.1475, 0.781], ["O", 0.0316, 0.174, 0.9483]]}, "structure_after_r2scan": {"lattice_angstrom": [[13.006, -0.172, -0.062], [-0.172, 11.829, -0.041], [-0.062, -0.041, 12.858]], "sites_fractional": [["Ba", 0.6767, 0.8639, 0.8297], ["Ba", 0.8914, 0.7529, 0.1364], ["Ba", 0.1284, 0.9384, 0.9636], ["Ba", 0.1951, 0.2597, 0.0251], ["Ta", 0.0735, 0.6727, 0.4516], ["Ba", 0.7626, 0.7153, 0.4673], ["Ba", 0.3839, 0.7475, 0.4271], ["Ba", 0.6432, 0.6108, 0.992], ["O", 0.7739, 0.0374, 0.474], ["Ba", 0.395, 0.0538, 0.0419], ["O", 0.1511, 0.7576, 0.5525], ["O", 0.2593, 0.2953, 0.6215], ["Ba", 0.5456, 0.9687, 0.5354], ["Ba", 0.2609, 0.7172, 0.7267], ["O", 0.0679, 0.5078, 0.4522], ["O", 0.2157, 0.3364, 0.3111], ["O", 0.5785, 0.005, 0.7268], ["Ba", 0.8446, 0.1217, 0.6763], ["O", 0.4207, 0.2865, 0.4628], ["Ba", 0.3135, 0.1507, 0.2967], ["Ba", 0.3758, 0.9753, 0.7747], ["O", 0.4256, 0.6169, 0.8969], ["Ba", 0.0777, 0.2422, 0.4529], ["O", 0.3207, 0.1593, 0.8849], ["O", 0.6549, 0.1946, 0.3294], ["Ba", 0.918, 0.3428, 0.9251], ["Ba", 0.8675, 0.4608, 0.5071], ["O", 0.7417, 0.2737, 0.5334], ["Ba", 0.8355, 0.4383, 0.1769], ["Ba", 0.0659, 0.4698, 0.6925], ["O", 0.821, 0.2463, 0.0849], ["Ba", 0.5839, 0.1726, 0.837], ["O", 0.6676, 0.6364, 0.7979], ["Ba", 0.9885, 0.1715, 0.1717], ["O", 0.8833, 0.9848, 0.1623], ["O", 0.3209, 0.8278, 0.9556], ["Ba", 0.0122, 0.8351, 0.6885], ["Ba", 0.2903, 0.4718, 0.4671], ["O", 0.0068, 0.2421, 0.633], ["Ba", 0.344, 0.4211, 0.8094], ["O", 0.3902, 0.8336, 0.6201], ["O", 0.0369, 0.3916, 0.106], ["O", 0.3397, 0.5462, 0.6514], ["O", 0.4165, 0.2352, 0.1449], ["O", 0.2831, 0.5914, 0.0721], ["O", 0.6781, 0.5289, 0.5646], ["O", 0.7631, 0.5209, 0.3493], ["O", 0.8858, 0.4747, 0.7498], ["O", 0.0958, 0.0427, 0.3825], ["O", 0.1562, 0.3976, 0.8581], ["Ba", 0.6262, 0.2422, 0.1307], ["Ba", 0.6083, 0.646, 0.2667], ["O", 0.2084, 0.0539, 0.1224], ["Ba", 0.4117, 0.4439, 0.1825], ["O", 0.0087, 0.7516, 0.3428], ["O", 0.077, 0.7759, 0.0753], ["O", 0.4859, 0.7204, 0.0988], ["Ba", 0.9147, 0.9429, 0.3521], ["Ta", 0.7648, 0.1819, 0.4197], ["O", 0.605, 0.4619, 0.1426], ["O", 0.1752, 0.9554, 0.7352], ["Ba", 0.595, 0.4091, 0.4253], ["O", 0.5792, 0.7696, 0.4843], ["Ta", 0.391, 0.2456, 0.5972], ["O", 0.7361, 0.8082, 0.0139], ["O", 0.4497, 0.5397, 0.3573], ["O", 0.3821, 0.0902, 0.6003], ["O", 0.3362, 0.9364, 0.3588], ["O", 0.0704, 0.673, 0.8004], ["O", 0.8894, 0.2304, 0.361], ["Ba", 0.1716, 0.8727, 0.2448], ["Ba", 0.8423, 0.0569, 0.9639], ["O", 0.7529, 0.7961, 0.2829], ["Ta", 0.3752, 0.6946, 0.0093], ["O", 0.7702, 0.2192, 0.8264], ["Ba", 0.2266, 0.9629, 0.525], ["Ba", 0.8658, 0.6614, 0.8407], ["Ba", 0.0934, 0.584, 0.9801], ["Ba", 0.7015, 0.4251, 0.7263], ["Ba", 0.5299, 0.6484, 0.6456], ["O", 0.2008, 0.6638, 0.3669], ["O", 0.8537, 0.5618, 0.0129], ["O", 0.9526, 0.6745, 0.5434], ["O", 0.8582, 0.9272, 0.7833], ["Ba", 0.1355, 0.501, 0.2403], ["O", 0.5964, 0.0641, 0.0061], ["O", 0.4855, 0.3089, 0.693], ["Ba", 0.6803, 0.9353, 0.1549], ["Ba", 0.1396, 0.1719, 0.7679], ["O", 0.0308, 0.1439, 0.9515]]}, "run_times": ["r²SCAN and HSE06 on the channel in our DFT code, 2 runs (3 to 12 atoms): 17 to 235 s each on 16 vCPUs (AMD EPYC, Intel Xeon).", "melt and quench of the film with PET-MAD, 16 runs (135 atoms): 1,082 to 2,100 s each on 4 vCPUs (AMD EPYC, Intel Xeon).", "relaxation of the sheet on the film with PET-MAD and D3, 16 runs (171 atoms): 198 to 643 s each on 4 vCPUs (AMD EPYC, Intel Xeon).", "r²SCAN+rVV10 relaxation of the stack in our DFT code, 16 runs (171 atoms): 162 to 581 s each on 16 vCPUs (AMD EPYC, Intel Xeon).", "melt, quench and vibrations of the glass with PET-MAD, on its energy's gradient, 6 runs (90 atoms): 2,747 to 2,887 s each on 4 vCPUs (AMD EPYC).", "r²SCAN relaxation of the glass in our DFT code, 6 runs (90 atoms): 267 to 995 s each on 16 vCPUs (AMD EPYC, Intel Xeon).", "levels of the glass in our DFT code, once with HSE06 and twice with dielectric-dependent PBE0, 6 runs (90 atoms): 254 to 603 s each on 16 vCPUs (AMD EPYC, Intel Xeon)."]}